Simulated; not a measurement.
{"material": "amorphous SiO₂/largely crystalline HfO₂ with an oxide layer of 75% Zr and 25% B", "family": "dipole layers between amorphous silica and largely crystalline hafnia", "design": {"dopant": "B", "codopant": "Zr", "share": 75}, "added_cations_1e14_per_cm2": {"B": 1.81, "Zr": 5.44}, "method": "Learned potentials made this structure. NEP89 quenched the two films, and PET-MAD relaxed them, and then, with every mass set to 25 u, melted the middle of the stack at 5000 K, held it at 3200 K for 4.5 ps, cooled it to 1400 K in 9 ps and then to 100 K, and relaxed it. r²SCAN at 500 eV (PAW, Γ point, dipole correction) then relaxed it for up to 12 steps, towards 0.12 eV/Å. Atoms tagged 0 stayed where the potentials put them, and those tagged 2 moved as one body. The undoped stacks' and crystalline oxides' values were calculated beforehand in the DFT code, with the same PAW files. A threshold shift is the vacuum step of a blank, which is the same stack with a layer of HfO₂, less this stack's.", "check_against_measurements": "This method missed its check: for six elements, differences between mean shifts were 0.32 V off, where 0.25 was allowed and predicting no change gives 0.44. That supports a large change's direction, and not its size. The other quantities are unchecked. No measured shift was compared for B. No measured shift was compared for Zr.", "limits": "There is no silicon channel, gate metal or fixed charge, and the layer was put at the interface by hand. The potentials have no explicit long-range electrostatics. PET-MAD's energies favour large dipoles more than r²SCAN's do, so it probably exaggerates differences between layers. The slab's free faces can set its gap. The melt's height is fixed by an assumed volume for each oxide, which the added thickness mostly repeats.", "note": "This is one small glass. Its step scatters from glass to glass by 0.6 to 1.2 V, depending on the layer, so only the mean of many is a prediction. A state's shares are as the DFT code divides it among the atoms, and another division would give other shares.", "zero_of_the_shifts": "The blank only adds HfO₂ to HfO₂, which should shift nothing, yet its vacuum step lies 0.26 ± 0.05 V from that of the stack with no layer, for an unknown cause. So the zero of these shifts is unsure by about that much, and those from the blank were mostly more negative than the measured ones. This layer's mean shift is negative from the blank and positive from the stack with no layer, so the calculation doesn't show which way it moves a threshold.", "threshold_shift_of_all_cells_V": {"mean": -0.106, "standard_error": 0.074, "cells": 128, "mean_from_the_stack_with_no_layer": 0.158}, "r2SCAN": {"vacuum_step_hafnia_less_silica_eV": -2.158, "slab_gap_eV": 4.069, "highest_filled_state_shares": {"Si": 0.0, "O": 0.95, "Hf": 0.03, "B": 0.0, "Zr": 0.02}, "lowest_empty_state_shares": {"Si": 0.0, "O": 0.41, "Hf": 0.5, "B": 0.0, "Zr": 0.09}, "threshold_shift_V": 0.363, "largest_force_left_eV_per_angstrom": 0.047, "dopants": {"B": {"effective_coordination_number": 2.99, "oxygen_bond_angstrom": 1.375, "share_of_its_oxygens_on_Si": 0.2, "share_of_its_oxygens_on_Hf": 0.6}, "Zr": {"effective_coordination_number": 5.41, "oxygen_bond_angstrom": 2.071, "share_of_its_oxygens_on_Si": 0.2, "share_of_its_oxygens_on_Hf": 0.8}}, "Si_O_Si_bridges": 44, "oxygens_on_one_Si": 8, "O_O_bonds": 0}, "structure_from_the_learned_potentials": {"cell_angstrom": [10.5, 10.5, 29.0], "elements": "Si O O Si O O Si O O O O O O O O O O O Si Si O Si O O O O Si Si O O Si O O Si Si O Si O Si Si O O O O Si Si O O O O O O O Si Si O O O Si Si Si O O Si O O O Si O O O Si O O O O Hf O O O O Hf O O O O Hf O O O O O O Hf O Hf O O Hf O O O O Hf Hf Hf Hf Hf O Hf Hf Hf Hf O Hf Hf Hf O Hf O O O O Hf O Hf O O O O O O O O O O Hf O O Hf O Hf O O B Zr O O O Zr O O B O O Zr O Zr O Zr O O O O O Zr O", "tags": "00100110100011011001000010011011101100100111100001101101110010010111010111121121111211222212122221221222112121112122112211122111221212221122211211111111111111111111111", "positions_angstrom": [[9.808, 4.388, 6.115], [6.827, 3.411, 7.908], [8.99, 6.229, 14.899], [0.954, 9.727, 6.562], [6.502, 7.398, 5.566], [4.926, 6.684, 10.005], [3.018, 4.534, 9.366], [2.878, 5.903, 8.471], [8.78, 7.691, 9.857], [0.759, 0.532, 5.576], [5.803, 4.938, 6.118], [9.678, 7.114, 7.57], [6.165, 6.32, 15.189], [3.132, 10.136, 11.299], [9.866, 4.404, 7.729], [3.21, 8.462, 9.27], [8.787, 1.902, 12.033], [4.779, 7.23, 7.403], [6.358, 0.833, 6.55], [8.558, 2.284, 10.479], [8.28, 4.0, 5.72], [10.03, 7.358, 6.007], [0.396, 3.266, 5.622], [7.738, 0.859, 7.449], [5.214, 5.923, 12.663], [0.888, 8.255, 5.881], [6.811, 3.658, 6.312], [10.182, 7.303, 10.684], [0.728, 9.359, 13.958], [4.859, 0.7, 7.266], [0.025, 4.423, 9.228], [6.049, 8.684, 16.472], [4.783, 3.999, 14.399], [3.263, 0.778, 7.7], [5.769, 2.917, 9.223], [8.987, 1.502, 14.599], [3.914, 7.117, 8.746], [10.159, 9.804, 7.584], [3.523, 1.126, 10.621], [6.037, 6.415, 6.761], [4.265, 3.652, 8.727], [7.292, 4.485, 13.834], [5.023, 1.633, 10.105], [1.56, 3.852, 9.219], [4.213, 6.244, 11.429], [0.844, 1.93, 6.427], [7.196, 6.24, 7.92], [6.655, 10.052, 5.569], [10.175, 5.834, 5.44], [0.754, 1.794, 13.126], [0.089, 5.864, 10.009], [2.39, 1.992, 6.99], [0.958, 8.379, 10.577], [2.241, 2.477, 13.069], [7.415, 8.677, 5.963], [3.187, 7.496, 11.752], [9.63, 3.433, 10.12], [2.798, 0.967, 9.211], [9.21, 0.554, 8.096], [8.287, 7.394, 8.338], [9.689, 2.246, 13.332], [6.299, 2.237, 5.705], [8.869, 8.301, 5.319], [2.569, 8.658, 10.764], [10.222, 1.77, 7.627], [8.894, 3.822, 16.006], [7.052, 2.918, 10.27], [5.819, 5.194, 14.053], [7.6, 8.695, 7.606], [8.898, 0.884, 9.664], [2.43, 9.941, 7.23], [8.742, 4.642, 14.57], [9.627, 5.353, 19.888], [7.632, 5.696, 17.812], [7.793, 8.309, 18.155], [6.169, 8.934, 23.67], [9.779, 9.339, 18.185], [6.219, 5.33, 20.018], [2.671, 8.936, 23.672], [0.87, 3.381, 18.07], [6.119, 0.953, 15.259], [5.903, 9.232, 18.487], [4.539, 5.344, 18.061], [4.416, 6.531, 21.667], [7.941, 2.92, 18.069], [6.302, 0.087, 19.992], [4.414, 2.533, 23.244], [9.667, 6.495, 23.629], [0.918, 9.255, 21.858], [2.668, 3.682, 23.681], [9.485, 8.456, 16.289], [6.165, 1.24, 23.614], [2.682, 2.758, 19.73], [2.668, 10.37, 22.138], [0.91, 1.285, 21.659], [6.17, 10.371, 22.142], [4.414, 1.28, 21.658], [6.136, 7.826, 19.936], [9.669, 10.375, 22.144], [9.669, 8.938, 23.676], [1.181, 8.451, 18.579], [4.419, 9.253, 21.853], [7.918, 1.284, 21.662], [4.419, 7.787, 23.248], [0.904, 1.633, 19.527], [7.973, 1.452, 19.55], [0.915, 2.533, 23.249], [2.79, 4.141, 18.18], [6.162, 3.682, 23.671], [0.801, 6.695, 19.386], [7.883, 6.797, 19.587], [7.67, 7.281, 16.247], [7.92, 7.787, 23.249], [8.137, 0.466, 17.661], [6.166, 5.122, 22.147], [2.666, 5.122, 22.154], [4.495, 6.612, 19.602], [4.313, 2.812, 17.818], [0.918, 7.789, 23.253], [9.666, 1.242, 23.619], [7.759, 8.636, 14.298], [4.037, 8.288, 18.62], [2.646, 0.206, 19.931], [9.668, 5.125, 22.155], [7.921, 6.533, 21.666], [2.652, 9.798, 17.797], [9.577, 0.088, 19.958], [9.653, 2.65, 19.762], [7.918, 4.007, 21.861], [7.922, 9.256, 21.856], [2.626, 5.589, 19.974], [2.668, 6.494, 23.625], [6.235, 3.193, 16.333], [2.664, 1.24, 23.609], [0.917, 4.008, 21.866], [6.171, 6.491, 23.619], [7.8, 1.907, 16.152], [9.626, 7.858, 19.693], [4.413, 4.004, 21.856], [7.916, 2.536, 23.248], [9.665, 3.684, 23.681], [4.358, 1.527, 19.565], [2.062, 3.972, 13.736], [0.914, 6.536, 21.671], [1.009, 5.862, 16.734], [9.741, 8.136, 14.09], [2.037, 6.015, 17.609], [2.715, 3.765, 16.048], [2.846, 2.276, 11.561], [9.53, 4.156, 18.154], [10.319, 6.016, 17.426], [9.807, 7.308, 12.256], [2.0, 4.386, 15.045], [2.444, 8.773, 16.141], [1.143, 5.424, 15.433], [4.389, 2.419, 15.634], [6.112, 2.616, 19.689], [6.118, 4.04, 18.21], [3.252, 1.601, 13.984], [5.995, 9.539, 14.706], [3.356, 4.931, 10.928], [0.758, 0.371, 17.948], [9.748, 3.865, 13.567], [4.581, 0.208, 18.081], [2.97, 0.77, 16.274], [2.515, 10.045, 14.662], [4.255, 9.357, 13.941]]}, "structure_after_r2SCAN": {"cell_angstrom": [10.5, 10.5, 29.0], "elements": "Si O O Si O O Si O O O O O O O O O O O Si Si O Si O O O O Si Si O O Si O O Si Si O Si O Si Si O O O O Si Si O O O O O O O Si Si O O O Si Si Si O O Si O O O Si O O O Si O O O O Hf O O O O Hf O O O O Hf O O O O O O Hf O Hf O O Hf O O O O Hf Hf Hf Hf Hf O Hf Hf Hf Hf O Hf Hf Hf O Hf O O O O Hf O Hf O O O O O O O O O O Hf O O Hf O Hf O O B Zr O O O Zr O O B O O Zr O Zr O Zr O O O O O Zr O", "tags": "00100110100011011001000010011011101100100111100001101101110010010111010111121121111211222212122221221222112121112122112211122111221212221122211211111111111111111111111", "positions_angstrom": [[9.808, 4.388, 6.115], [6.827, 3.411, 7.908], [8.888, 6.097, 14.723], [0.954, 9.727, 6.562], [6.502, 7.398, 5.566], [4.913, 6.681, 9.999], [2.996, 4.518, 9.336], [2.878, 5.903, 8.471], [8.775, 7.67, 9.855], [0.759, 0.532, 5.576], [5.803, 4.938, 6.118], [9.678, 7.114, 7.57], [6.08, 6.09, 15.104], [3.082, 10.123, 11.277], [9.866, 4.404, 7.729], [3.209, 8.467, 9.253], [8.706, 1.788, 11.981], [4.779, 7.23, 7.403], [6.358, 0.833, 6.55], [8.53, 2.251, 10.444], [8.28, 4.0, 5.72], [10.03, 7.358, 6.007], [0.396, 3.266, 5.622], [7.738, 0.859, 7.449], [5.173, 5.885, 12.598], [0.888, 8.255, 5.881], [6.811, 3.658, 6.312], [10.189, 7.246, 10.629], [0.628, 9.312, 13.726], [4.859, 0.7, 7.266], [0.023, 4.375, 9.214], [5.975, 8.577, 16.189], [4.693, 3.836, 14.171], [3.263, 0.778, 7.7], [5.757, 2.909, 9.2], [8.988, 1.356, 14.498], [3.914, 7.117, 8.746], [10.159, 9.804, 7.584], [3.508, 1.096, 10.574], [6.037, 6.415, 6.761], [4.265, 3.652, 8.727], [7.218, 4.342, 13.63], [5.004, 1.602, 10.066], [1.557, 3.812, 9.173], [4.163, 6.224, 11.39], [0.844, 1.93, 6.427], [7.196, 6.24, 7.92], [6.655, 10.052, 5.569], [10.175, 5.834, 5.44], [0.718, 1.686, 12.986], [0.105, 5.824, 9.958], [2.39, 1.992, 6.99], [0.929, 8.356, 10.526], [2.182, 2.41, 12.909], [7.415, 8.677, 5.963], [3.132, 7.469, 11.71], [9.626, 3.387, 10.118], [2.76, 0.931, 9.191], [9.21, 0.554, 8.096], [8.287, 7.394, 8.338], [9.661, 2.122, 13.232], [6.299, 2.237, 5.705], [8.869, 8.301, 5.319], [2.53, 8.641, 10.726], [10.222, 1.77, 7.627], [8.772, 3.694, 15.816], [7.032, 2.888, 10.252], [5.745, 5.032, 13.907], [7.6, 8.695, 7.606], [8.886, 0.848, 9.656], [2.43, 9.941, 7.23], [8.653, 4.521, 14.385], [9.497, 5.195, 19.65], [7.53, 5.532, 17.593], [7.679, 8.158, 17.918], [6.028, 8.766, 23.406], [9.662, 9.184, 17.964], [6.08, 5.179, 19.769], [2.53, 8.769, 23.408], [0.748, 3.23, 17.82], [6.042, 0.852, 15.025], [5.779, 9.089, 18.209], [4.412, 5.194, 17.817], [4.275, 6.364, 21.404], [7.807, 2.77, 17.856], [6.158, -0.076, 19.735], [4.273, 2.366, 22.98], [9.526, 6.328, 23.365], [0.777, 9.088, 21.595], [2.527, 3.514, 23.418], [9.411, 8.315, 16.085], [6.024, 1.073, 23.351], [2.553, 2.601, 19.49], [2.527, 10.203, 21.875], [0.769, 1.118, 21.395], [6.029, 10.204, 21.878], [4.273, 1.113, 21.395], [5.997, 7.669, 19.655], [9.528, 10.208, 21.881], [9.528, 8.771, 23.413], [1.058, 8.3, 18.336], [4.278, 9.086, 21.589], [7.777, 1.117, 21.399], [4.278, 7.62, 22.985], [0.783, 1.484, 19.271], [7.833, 1.295, 19.306], [0.774, 2.366, 22.985], [2.66, 3.999, 17.946], [6.022, 3.514, 23.408], [0.67, 6.547, 19.148], [7.754, 6.648, 19.339], [7.555, 7.125, 16.03], [7.78, 7.62, 22.986], [7.973, 0.309, 17.43], [6.025, 4.954, 21.884], [2.525, 4.955, 21.891], [4.355, 6.474, 19.333], [4.192, 2.675, 17.595], [0.777, 7.622, 22.99], [9.525, 1.075, 23.356], [7.68, 8.468, 14.062], [3.916, 8.143, 18.335], [2.518, 0.048, 19.664], [9.527, 4.958, 21.892], [7.78, 6.366, 21.403], [2.524, 9.643, 17.519], [9.434, -0.07, 19.712], [9.528, 2.489, 19.512], [7.778, 3.84, 21.598], [7.781, 9.089, 21.593], [2.495, 5.428, 19.725], [2.527, 6.327, 23.361], [6.129, 3.074, 16.113], [2.523, 1.072, 23.346], [0.776, 3.841, 21.603], [6.03, 6.324, 23.356], [7.689, 1.774, 15.947], [9.504, 7.702, 19.461], [4.272, 3.837, 21.593], [7.775, 2.368, 22.985], [9.524, 3.517, 23.417], [4.23, 1.366, 19.304], [1.984, 3.905, 13.536], [0.773, 6.369, 21.407], [0.891, 5.745, 16.514], [9.688, 8.043, 13.959], [1.922, 5.886, 17.383], [2.61, 3.656, 15.83], [2.795, 2.282, 11.417], [9.406, 3.998, 17.926], [10.199, 5.871, 17.21], [9.824, 7.15, 12.188], [1.905, 4.303, 14.84], [2.317, 8.638, 15.864], [1.038, 5.331, 15.212], [4.299, 2.285, 15.43], [5.978, 2.458, 19.458], [5.992, 3.897, 17.986], [3.202, 1.5, 13.777], [5.956, 9.453, 14.428], [3.314, 4.917, 10.896], [0.622, 0.221, 17.704], [9.703, 3.742, 13.435], [4.467, 0.068, 17.802], [2.824, 0.646, 16.042], [2.43, 9.946, 14.404], [4.195, 9.236, 13.749]]}, "run_times": ["melt and quench of 2 cells with the learned potential PET-MAD, 64 runs (167 atoms): 2,121 to 6,222 s each on 4 vCPUs (AMD EPYC, Intel Xeon).", "r²SCAN relaxation, 128 runs (167 atoms): 126 to 1,137 s each on 16 vCPUs (AMD EPYC, Intel Xeon).", "HSE06 single point, 4 runs (167 atoms): 639 to 1,405 s each on 16 vCPUs (AMD EPYC, Intel Xeon)."]}